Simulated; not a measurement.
{"formula": "KNiTc2O8", "space_group": "C2/m", "property": "plasma frequency and Fermi velocity", "method": {"name": "r²SCAN+U (U = 2.4 eV on Ni)", "program": "The DFT code and BoltzTraP2 26.3.1", "known_error": "In our tests on 28 metals, its plasma frequencies missed the measured ones by 13% in the median and were mostly too high, most of all in the magnets Fe and FeSn, at 1.7 and 2.6 times the measured."}, "notes": ["BoltzTraP2 interpolated the bands from 2288 irreducible k-points. The sums over the Fermi surface are at 300 K, without spin–orbit coupling. The plasma frequency is Drude's, unscreened. All electrons are taken to have one mean free path λ, which isn't calculated. Correlations that make electrons heavier are left out.", "These figures depend on the U, and this method can leave a real Mott insulator metallic.", "These are the figures of the magnetic order that is given, and can change much with that order.", "The remaining notes are on the crystal's structure and ground state.", "r²SCAN+U can choose the wrong magnetic order, or give one to a crystal that really has none.", "With a U, an order of the d orbitals can distort a crystal far more than it really does."], "caution": "The crystal's structure or ground state is in some doubt; see the notes after the results.", "structure": {"cell": {"a": 8.738, "b": 5.716, "c": 7.72, "beta": 96.17}, "sites": [["K", "2a", 0, 0, 0], ["Ni", "2c", 0, 0, 0.5], ["Tc", "4i", 0.3802, 0, 0.7111], ["O", "4i", 0.229, 0, 0.5461], ["O", "4i", 0.3099, 0, 0.91], ["O", "8j", 0.0082, 0.2491, 0.3099]], "relaxed_in": "r²SCAN+U (U = 2.4 eV on Ni)", "starting_structure": "a calculated one from the Alexandria database"}, "values": {"plasma_frequency_eV": 0.56, "rms_fermi_velocity_1e5_m_per_s": 0.97, "resistivity_times_mean_free_path_1e-16_ohm_m2": 161, "lowest_plasma_frequency_eV": 0.24, "highest_plasma_frequency_eV": 0.82, "resistivity_times_mean_free_path_along_best_axis_1e-16_ohm_m2": 83.1, "resistivity_times_mean_free_path_along_worst_axis_1e-16_ohm_m2": 715, "spin_polarisation_of_current_percent": -100}, "ground_state": {"method": "r²SCAN+U", "program": "dft", "energy_above_hull_meV_per_atom": 65, "magnetic_order": "ferromagnetic", "kind_of_order_is_decided_in_this_method": false}, "notes_on_the_results": {"notes": ["The plasma frequency is 0.82 eV along b, 0.49 normal to the bc plane and 0.24 along c, with a root mean square of 0.56.", "The resistivity times λ is 83.1 × 10⁻¹⁶ Ω m² along b, 191 at 2° from the normal to the bc plane and 715 at 2° from c, with a harmonic mean of 161.", "The mean plasma frequency is 0.00 eV for the majority spin and 0.56 eV for the minority spin, which add in squares. In these sums the two spins have 0.00 and 0.21 states per eV and atom. With one relaxation time, the current's spin polarisation is 100%, in favour of the minority spin.", "The remaining notes are on the crystal's structure and ground state.", "The crystal's relaxation moved far from the starting structure.", "The crystal's relaxation began in space group P-3m1 with 12 atoms in the primitive cell, and didn't keep that symmetry.", "The magnetic order is undecided, since the lowest states are too close to rank with confidence.", "The ground state's Fermi level lies about 0.3 eV above a gap of about 2.5 eV, with 1 electron between them for every 12 atoms.", "The crystal comes out as a metal with its U, which suits insulators: a U favours moments, and an order of charges or orbitals that would open a gap can be missed."]}, "run_times": {"this_property": ["r²SCAN+U single point with band energies, 9 runs (12 atoms, 480 k-points, spin-polarised): from 31 s (bands at 762 k-points) to 98 s (bands at 763 k-points) on 16 vCPUs, summing to 7.9 min.", "BoltzTraP2, band interpolation and Boltzmann transport, 4 runs (12 atoms, 6 bands): from 3 s (113 irreducible k-points) to 29 s (2,288 irreducible k-points) on 4 vCPUs (AMD EPYC), summing to 42 s.", "Together these used 2.2 vCPU-hours."]}}